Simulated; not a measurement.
{"formula": "LiFeBr3", "space_group": "Ama2", "property": "relaxed structure and formation energy", "method": {"name": "r²SCAN+U+rVV10 (U = 2.5 eV on Fe)", "program": "dft", "known_error": "On oxides and halides with a U in our tests, it missed measured formation enthalpies by 0.03 eV per atom and volumes by 2% on average. Its competing phases and elements may have used any of our builds. Put on one zero, their energies agreed within 0.13 meV per atom in nine of ten, but about one magnetic run in fifty ended in another state."}, "notes": ["The hull is built from a list of measured and predicted phases of these elements, in the same method. Most of those were relaxed by a learned potential and then loosely by DFT, which in a few left the potential's cell as it was.", "The energies of the metals with a U, and of O₂, F₂ and Cl₂, each have a shift that is fitted to measured formation enthalpies.", "A label such as Br1 counts that element's sites, in the structure's order.", "The formation energy is relative to bcc Li, Fe's fitted energy and solid Br₂.", "Our list of phases has no other structure of this formula, so none was compared.", "In our tests on five chlorides and bromides, the gap in r²SCAN with a U was up to 1.5 eV too narrow.", "r²SCAN+U+rVV10 can choose the wrong magnetic order, or give one to a crystal that really has none."], "caution": "Some of these results are doubtful; see the notes after them.", "structure": {"cell": {"a": 3.924, "b": 18.859, "c": 6.533}, "sites": [["Li", "4b", 0.25, 0.1464, 0], ["Fe", "4b", 0.25, 0.3421, -0.0228], ["Br", "4b", 0.25, 0.0918, 0.6462], ["Br", "4b", 0.25, 0.2485, 0.3053], ["Br", "4b", 0.25, 0.4142, 0.6604]], "relaxed_in": "r²SCAN+U+rVV10 (U = 2.5 eV on Fe)", "before_relaxation": {"source": "a calculated one from the Alexandria database", "space_group": "Ama2", "cell": {"a": 3.952, "b": 23.7, "c": 6.63}, "sites": [["Li", "4b", 0.25, 0.187, 0], ["Fe", "4b", 0.25, 0.3715, 0.0418], ["Br", "4b", 0.25, 0.078, 0.6683], ["Br", "4b", 0.25, 0.281, 0.2246], ["Br", "4b", 0.25, 0.3697, 0.6783]]}}, "values": {"formation_energy_eV_per_atom": -1.148, "energy_above_hull_meV_per_atom": 49, "band_gap_eV": 3.1, "gap_is_direct": false, "least_direct_gap_eV": 3.22, "density_g_per_cm3": 4.16, "volume_Å3_per_atom": 24.17, "magnetic_order": "antiferromagnetic", "kind_of_order_is_decided_in_this_method": true, "net_moment_μB_per_formula_unit": 0.0, "dimensions_of_bonding": 2, "is_polar": true, "nearest_neighbours_Å": {"Fe–Br": 2.48, "Li–Br": 2.5}, "neighbours": {"Li": "6 Br at 2.50 to 3.07 Å [LiBr₆ octahedron, uneven bonds, angles 80 to 103°]", "Fe": "6 Br at 2.48 to 2.83 Å [FeBr₆ octahedron, uneven bonds, angles 86 to 99°]", "Br1": "1 Li at 2.53 Å and 2 Fe at 2.57 Å", "Br2": "3 Li (1 at 2.77 and 2 at 3.07 Å) and 3 Fe (1 at 2.78 and 2 at 2.83 Å)", "Br3": "1 Fe at 2.48 Å and 2 Li at 2.50 Å"}, "shortest_distances_of_other_pairs_Å": {"Li–Fe": 3.69, "Li–Li": 3.92, "Fe–Fe": 3.92}, "lowest_mixture_of_other_formulas": [{"formula": "FeBr2", "space_group": "P-3m1", "share_of_atoms": 0.6, "formation_energy_eV_per_atom": -0.838, "structure_is_from": "the Materials Project"}, {"formula": "LiBr", "space_group": "Fm-3m", "share_of_atoms": 0.4, "formation_energy_eV_per_atom": -1.736, "structure_is_from": "the Materials Project"}], "energy_above_that_mixture_meV_per_atom": 49}, "notes_on_the_results": {"notes": ["DFT reaches this structure both by itself and after a learned potential has taken the relaxation's first steps. No distortion of lower symmetry was looked for, except any that an order of spins or orbitals brings, so the crystal may be unstable against one.", "The crystal's relaxation moved far from the starting structure.", "Through its 6 Br, Li shares a face with 1 Fe, edges with 2 Li and 4 Fe, and corners with 4 Li (Li–Br–Li 138°) and 2 Fe. Through its 6 Br, Fe shares a face with 1 Li, edges with 4 Li and 2 Fe, and corners with 2 Li and 4 Fe (Fe–Br–Fe 134°).", "The strongest bonds, judged by their lengths, form layers, and the shortest contact between those is Br–Br at 3.78 Å.", "Occupations of the d shells' natural orbitals, out of 1 for each spin, with U = 2.5 eV on Fe: Fe, majority 1.00 × 5 and minority 0.99, 0.16, 0.08, 0.03 × 2.", "The electrons with a U may settle in several states, and this is the lowest that a search found in this cell.", "The band gap is indirect, from a point near k = (0.19, 0.5, 0.5) to the zone-boundary point k = (0, 0.5, 0.5). The least direct gap lies at the zone-boundary point k = (0, 0.5, 0.5). Here k is in the reciprocal axes of the conventional cell."]}, "run_times": {"relaxation_and_ground_state": ["The learned potential PET-OMat, first guess at the structure, which DFT may not use (10 atoms): 11 s on 4 vCPUs (AMD EPYC).", "r²SCAN+U+rVV10 single point, 20 runs: from 4 s (10 atoms, 25 k-points, light settings) to 20 s (10 atoms, 96 k-points, spin-polarised, light settings) on 4 vCPUs (AMD EPYC), summing to 4.0 min.", "r²SCAN+U+rVV10 single point, 7 runs (spin-polarised, light settings): from 7 s (20 atoms, 36 k-points) to 12 s (20 atoms, 48 k-points) on 16 vCPUs (AMD EPYC), summing to 69 s.", "r²SCAN+U+rVV10 search for the lowest filling of the orbitals, 3 runs (10 atoms, 12 k-points, spin-polarised, light settings): 27 to 95 s each on 4 vCPUs (AMD EPYC), summing to 3.1 min.", "r²SCAN+U+rVV10 relaxation, 5 runs (10 atoms, spin-polarised): from 7 s (36 k-points, 2 steps) to 54 s (160 k-points, 5 steps) on 16 vCPUs (AMD EPYC), summing to 2.0 min.", "r²SCAN+U+rVV10 relaxation (10 atoms, 18 k-points, spin-polarised, 14 steps): 48 s on 4 vCPUs (AMD EPYC).", "r²SCAN+U+rVV10 single point with band energies, 4 runs (10 atoms, 160 k-points, spin-polarised): from 14 s (bands at 34 k-points) to 23 s (bands at 102 k-points) on 16 vCPUs (AMD EPYC), summing to 75 s.", "Together these used 1.7 vCPU-hours."]}}